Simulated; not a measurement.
{"formula": "BaCu2O2", "space_group": "I4_1/amd", "property": "Bader charges", "method": {"name": "r²SCAN, with Bader's analysis of the density", "program": "our DFT code", "known_error": "In our tests on over 100 crystals, our DFT code's and VASP's mean charges of an element differed by 0.01 e in the median, and by about 0.3 e at most, in perchlorates, where our DFT code's match a calculation with all the electrons."}, "notes": ["A Bader charge is not an oxidation state: in a salt it's usually smaller, and in an alloy it also counts how the atoms share the space.", "Our own script averages the atoms' charges, and gives any maximum of the density on a bond between two like atoms of a non-metal or metalloid to those atoms.", "The remaining notes are on the crystal's structure and ground state.", "r²SCAN puts Cu's and Ag's filled d levels too high, so such a compound's gap is typically 0.8 to 1.5 eV too narrow, and can close."], "values": {"mean_charges_e": {"Ba": 1.51, "Cu": 0.51, "O": -1.26}, "mean_basin_volumes_Å3": {"Ba": 23.7, "Cu": 15.9, "O": 13.4}}, "structure": {"origin_choice": 2, "cell": {"a": 5.729, "c": 10.034}, "sites": [["Ba", "4a", 0, 0.75, 0.125], ["Cu", "8d", 0, 0, 0.5], ["O", "8e", 0, 0.25, 0.1372]], "relaxed_in": "r²SCAN", "starting_structure": "a measured one from the Crystallography Open Database"}, "ground_state": {"method": "r²SCAN", "program": "our DFT code", "energy_above_hull_meV_per_atom": 0, "magnetic_order": "none"}, "run_times": {"this_property": ["Our DFT code, r²SCAN single point with Bader charges (10 atoms, 245 k-points): 6 s on 4 vCPUs (AMD EPYC)."]}}